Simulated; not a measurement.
{"formula": "GaAlN2", "space_group": "P3m1", "property": "effective masses", "method": {"name": "r²SCAN without spin–orbit coupling or phonons, as the bare bands' conductivity masses, averaged over each edge's carriers at 300 K", "program": "The DFT code and BoltzTraP2 26.3.1", "known_error": "In our tests against HSE06 with spin–orbit coupling, r²SCAN's mean masses were 8% off for the electrons of 12 semiconductors and 13% off for the holes of nine, which were mostly too light."}, "notes": ["A carrier's mass is the harmonic mean over directions.", "The distance to the next band is the least at one k-point, among the states within 0.1 eV of the edge.", "The remaining notes are on the crystal's structure and ground state.", "The gap in r²SCAN is typically 20 to 30% too narrow, by our tests."], "values": {"electron_mass_mₑ": 0.25, "electron_masses_by_direction_mₑ": {"in the ab plane": 0.25, "along c": 0.25}, "electron_density_of_states_mass_mₑ": 0.25, "effective_density_of_conduction_states_at_300_K_per_cm3": 3.1e+18, "conduction_bottom_at": "Γ", "distance_to_the_next_conduction_band_eV": 2.77, "hole_mass_mₑ": 1.6, "hole_masses_by_direction_mₑ": {"in the ab plane": 1.3, "along c": 3.5}, "hole_density_of_states_mass_mₑ": 2.7, "effective_density_of_valence_states_at_300_K_per_cm3": 1.1e+20, "valence_top_at": "Γ", "distance_to_the_next_valence_band_eV": 0.0}, "structure": {"cell": {"a": 3.143, "c": 5.093}, "sites": [["Ga", "1a", 0, 0, 0], ["Al", "1b", "1/3", "2/3", 0.498], ["N", "1a", 0, 0, 0.3852], ["N", "1b", "1/3", "2/3", 0.8698]], "relaxed_in": "r²SCAN", "starting_structure": "a calculated one from the Materials Project"}, "ground_state": {"method": "r²SCAN", "program": "dft", "energy_above_hull_meV_per_atom": 8, "magnetic_order": "none"}, "notes_on_the_results": {"notes": ["Two bands meet at the valence top."]}, "run_times": {"this_property": ["r²SCAN single point with band energies, 5 runs (4 atoms, 243 k-points): from 3 s (bands at 134 k-points) to 11 s (bands at 320 k-points) on 4 vCPUs, summing to 36 s.", "BoltzTraP2, band interpolation and Boltzmann transport (4 atoms, 4 bands, 386 irreducible k-points): 12 s on 4 vCPUs (AMD EPYC).", "Together these used 3.2 vCPU-minutes."]}}